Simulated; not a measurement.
{"material": "amorphous SiO₂/largely crystalline HfO₂ with an oxide layer of 75% In and 25% Mg", "family": "dipole layers between amorphous silica and largely crystalline hafnia", "design": {"dopant": "Mg", "codopant": "In", "share": 75}, "added_cations_1e14_per_cm2": {"In": 5.44, "Mg": 1.81}, "method": "Learned potentials made this structure. NEP89 quenched the two films, and PET-MAD relaxed them, and then, with every mass set to 25 u, melted the middle of the stack at 5000 K, held it at 3200 K for 4.5 ps, cooled it to 1400 K in 9 ps and then to 100 K, and relaxed it. r²SCAN at 500 eV (PAW, Γ point, dipole correction) then relaxed it for up to 12 steps, towards 0.12 eV/Å. Atoms tagged 0 stayed where the potentials put them, and those tagged 2 moved as one body. The undoped stacks' and crystalline oxides' values were calculated beforehand in the DFT code, with the same PAW files. A threshold shift is the vacuum step of a blank, which is the same stack with a layer of HfO₂, less this stack's.", "check_against_measurements": "This method missed its check: for six elements, differences between mean shifts were 0.32 V off, where 0.25 was allowed and predicting no change gives 0.44. That supports a large change's direction, and not its size. The other quantities are unchecked. No measured shift was compared for In.", "limits": "There is no silicon channel, gate metal or fixed charge, and the layer was put at the interface by hand. The potentials have no explicit long-range electrostatics. PET-MAD's energies favour large dipoles more than r²SCAN's do, so it probably exaggerates differences between layers. The slab's free faces can set its gap. The melt's height is fixed by an assumed volume for each oxide, which the added thickness mostly repeats.", "note": "This is one small glass. Its step scatters from glass to glass by 0.6 to 1.2 V, depending on the layer, so only the mean of many is a prediction. A state's shares are as the DFT code divides it among the atoms, and another division would give other shares.", "zero_of_the_shifts": "The blank only adds HfO₂ to HfO₂, which should shift nothing, yet its vacuum step lies 0.26 ± 0.05 V from that of the stack with no layer, for an unknown cause. So the zero of these shifts is unsure by about that much, and those from the blank were mostly more negative than the measured ones.", "threshold_shift_of_all_cells_V": {"mean": -0.276, "standard_error": 0.065, "cells": 128, "mean_from_the_stack_with_no_layer": -0.012}, "r2SCAN": {"vacuum_step_hafnia_less_silica_eV": -2.187, "slab_gap_eV": 3.2, "highest_filled_state_shares": {"Si": 0.03, "O": 0.95, "Hf": 0.0, "Mg": 0.0, "In": 0.01}, "lowest_empty_state_shares": {"Si": 0.03, "O": 0.55, "Hf": 0.1, "Mg": 0.01, "In": 0.3}, "threshold_shift_V": 0.165, "largest_force_left_eV_per_angstrom": 0.053, "dopants": {"In": {"effective_coordination_number": 4.54, "oxygen_bond_angstrom": 2.107, "share_of_its_oxygens_on_Si": 0.62, "share_of_its_oxygens_on_Hf": 0.5}, "Mg": {"effective_coordination_number": 4.54, "oxygen_bond_angstrom": 2.065, "share_of_its_oxygens_on_Si": 0.5, "share_of_its_oxygens_on_Hf": 0.8}}, "Si_O_Si_bridges": 36, "oxygens_on_one_Si": 24, "O_O_bonds": 0}, "structure_from_the_learned_potentials": {"cell_angstrom": [10.5, 10.5, 29.0], "elements": "Si O Si O Si O Si Si O O O Si O Si O O O Si O O O O Si O Si O O O O Si O O O O O O Si Si Si Si Si O O O O O Si O O O O O O O O O Si O O O Si Si O O O Si O Si O O Si Si O O Hf Hf O O Hf O Hf O O O O Hf Hf O Hf O Hf O O Hf O O O O O Hf O Hf O O O O Hf O O O O Hf O O Hf O O Hf Hf O O Hf O Hf Hf O Hf O O O Hf O O O Hf O O O O O O Hf Hf O Mg O O Mg O O O O O In In In In In O O O In O", "tags": "0101000011111101111111011001100100101110100001111000001000010100110100101212211221211221122211122111212111112212111122111222121212212212221212221111111111111111111", "positions_angstrom": [[3.743, 9.258, 7.369], [8.53, 8.321, 10.282], [0.996, 9.025, 6.527], [7.478, 6.024, 11.083], [5.669, 6.847, 7.535], [3.729, 0.395, 7.582], [1.188, 6.043, 6.208], [9.689, 3.949, 5.977], [2.064, 8.121, 15.362], [1.56, 9.783, 10.507], [7.816, 4.28, 13.267], [8.714, 1.424, 9.444], [1.106, 7.326, 10.167], [2.992, 1.863, 11.931], [6.398, 7.084, 8.96], [10.141, 9.564, 12.402], [3.121, 3.198, 10.884], [7.385, 0.743, 16.057], [0.374, 4.82, 10.06], [8.756, 0.329, 10.649], [7.164, 6.37, 14.556], [4.076, 1.052, 10.974], [3.985, 4.706, 6.329], [9.499, 3.266, 17.917], [8.307, 3.384, 16.738], [5.349, 4.508, 5.404], [6.988, 3.467, 7.237], [7.547, 9.114, 12.541], [8.31, 2.079, 15.796], [10.188, 5.199, 8.642], [9.614, 4.097, 7.604], [4.034, 6.54, 17.807], [8.946, 6.193, 8.927], [3.477, 3.138, 6.568], [3.619, 2.526, 13.275], [4.702, 2.614, 8.65], [1.666, 3.951, 15.228], [3.036, 9.098, 14.473], [4.555, 2.487, 10.25], [4.295, 1.884, 7.265], [6.432, 4.956, 14.015], [2.595, 9.152, 6.22], [4.532, 5.652, 7.58], [8.241, 4.316, 5.271], [0.747, 9.041, 8.138], [5.75, 3.145, 11.03], [0.902, 5.989, 11.094], [5.418, 5.446, 12.881], [10.21, 6.083, 12.224], [8.18, 1.117, 6.233], [0.695, 7.567, 5.861], [9.844, 1.242, 8.242], [0.072, 10.287, 6.039], [0.232, 5.026, 5.39], [1.55, 1.176, 12.18], [2.716, 5.594, 5.804], [6.854, 4.629, 6.086], [5.634, 1.477, 6.453], [7.288, 1.22, 8.644], [2.387, 2.573, 15.681], [9.772, 1.103, 6.591], [8.667, 9.429, 11.462], [5.046, 8.304, 7.032], [3.22, 8.6, 8.762], [8.819, 2.869, 10.122], [7.808, 6.927, 9.818], [6.85, 6.189, 6.596], [1.685, 8.614, 9.395], [0.929, 5.877, 7.819], [10.278, 2.436, 5.793], [1.203, 10.071, 12.04], [7.044, 1.832, 7.148], [0.297, 0.387, 15.533], [3.069, 3.059, 21.716], [5.562, 1.346, 18.235], [1.82, 6.551, 23.302], [5.923, 4.806, 23.726], [1.763, 8.308, 19.977], [2.991, 9.95, 19.524], [0.673, 4.802, 23.729], [1.82, 3.053, 23.302], [1.737, 4.605, 19.548], [8.318, 3.053, 21.717], [5.801, 1.207, 16.097], [6.782, 6.238, 17.931], [9.732, 8.301, 22.198], [7.07, 3.054, 23.303], [5.786, 3.957, 15.077], [3.079, 3.017, 19.559], [0.676, 8.302, 23.723], [4.482, 8.305, 22.198], [5.597, 10.055, 21.913], [4.205, 4.895, 20.044], [9.436, 5.402, 13.87], [4.532, 10.079, 18.143], [0.675, 1.304, 23.725], [8.317, 6.556, 21.716], [6.827, 1.367, 19.825], [9.559, 7.181, 14.854], [8.131, 6.95, 16.461], [3.116, 4.807, 23.674], [7.895, 6.393, 19.673], [0.346, 6.55, 21.913], [2.866, 4.958, 14.706], [4.237, 8.221, 19.973], [6.588, 8.23, 16.29], [8.104, 10.174, 19.618], [9.404, 8.635, 16.972], [0.348, 3.054, 21.912], [3.067, 10.053, 21.715], [9.543, 8.612, 19.991], [9.733, 4.802, 22.199], [9.501, 4.754, 20.084], [0.373, 4.051, 14.273], [1.85, 0.776, 16.541], [2.087, 1.608, 18.532], [8.367, 1.307, 23.674], [1.819, 10.052, 23.3], [0.28, 8.314, 18.439], [4.15, 1.259, 20.078], [1.259, 4.703, 16.62], [9.733, 1.304, 22.199], [5.925, 1.304, 23.728], [7.069, 6.554, 23.301], [8.19, 3.003, 19.653], [3.117, 8.304, 23.673], [2.902, 6.558, 19.616], [3.117, 1.305, 23.668], [8.624, 4.814, 16.039], [8.364, 4.805, 23.671], [4.482, 4.805, 22.199], [6.968, 4.658, 19.952], [8.368, 8.304, 23.674], [8.317, 10.055, 21.717], [0.205, 4.904, 18.349], [5.596, 3.054, 21.914], [3.068, 6.554, 21.716], [5.926, 8.306, 23.725], [4.472, 3.049, 18.099], [0.344, 10.053, 21.913], [9.389, 1.263, 20.043], [4.485, 1.304, 22.197], [7.071, 10.054, 23.304], [5.596, 6.556, 21.911], [5.578, 4.708, 18.453], [7.059, 8.376, 19.499], [1.403, 6.684, 18.085], [4.512, 2.444, 15.068], [7.05, 3.197, 17.798], [7.498, 0.285, 17.661], [4.446, 8.421, 14.152], [2.276, 5.794, 11.836], [9.355, 6.469, 18.222], [6.451, 8.51, 14.148], [5.495, 8.133, 18.069], [7.54, 4.034, 11.125], [9.811, 9.269, 14.903], [3.633, 4.628, 12.638], [1.655, 9.697, 17.905], [7.823, 10.149, 14.96], [2.157, 9.348, 13.111], [2.688, 6.422, 16.219], [3.204, 10.494, 15.316]]}, "structure_after_r2SCAN": {"cell_angstrom": [10.5, 10.5, 29.0], "elements": "Si O Si O Si O Si Si O O O Si O Si O O O Si O O O O Si O Si O O O O Si O O O O O O Si Si Si Si Si O O O O O Si O O O O O O O O O Si O O O Si Si O O O Si O Si O O Si Si O O Hf Hf O O Hf O Hf O O O O Hf Hf O Hf O Hf O O Hf O O O O O Hf O Hf O O O O Hf O O O O Hf O O Hf O O Hf Hf O O Hf O Hf Hf O Hf O O O Hf O O O Hf O O O O O O Hf Hf O Mg O O Mg O O O O O In In In In In O O O In O", "tags": "0101000011111101111111011001100100101110100001111000001000010100110100101212211221211221122211122111212111112212111122111222121212212212221212221111111111111111111", "positions_angstrom": [[3.743, 9.258, 7.369], [8.57, 8.377, 10.191], [0.996, 9.025, 6.527], [7.538, 6.113, 11.103], [5.669, 6.847, 7.535], [3.729, 0.395, 7.582], [1.188, 6.043, 6.208], [9.689, 3.949, 5.977], [2.151, 8.125, 15.349], [1.59, 9.828, 10.47], [7.869, 4.336, 13.209], [8.713, 1.458, 9.427], [1.135, 7.347, 10.143], [3.096, 1.845, 11.964], [6.398, 7.084, 8.96], [10.186, 9.583, 12.354], [3.038, 3.108, 10.842], [7.513, 0.828, 15.872], [0.397, 4.814, 10.044], [8.808, 0.382, 10.636], [7.344, 6.472, 14.453], [4.264, 1.105, 11.03], [3.985, 4.706, 6.329], [9.678, 3.304, 17.728], [8.47, 3.44, 16.57], [5.349, 4.508, 5.404], [6.988, 3.467, 7.237], [7.572, 9.138, 12.439], [8.441, 2.161, 15.6], [10.188, 5.199, 8.642], [9.614, 4.097, 7.604], [4.233, 6.556, 17.641], [8.946, 6.193, 8.927], [3.477, 3.138, 6.568], [3.763, 2.594, 13.234], [4.702, 2.614, 8.65], [1.783, 3.984, 15.043], [3.092, 9.06, 14.395], [4.525, 2.551, 10.233], [4.295, 1.884, 7.265], [6.543, 5.085, 13.971], [2.595, 9.152, 6.22], [4.532, 5.652, 7.58], [8.241, 4.316, 5.271], [0.747, 9.041, 8.138], [5.566, 3.513, 10.971], [0.991, 5.989, 11.033], [5.501, 5.619, 12.891], [10.329, 6.142, 12.172], [8.18, 1.117, 6.233], [0.695, 7.567, 5.861], [9.844, 1.242, 8.242], [0.072, 10.287, 6.039], [0.232, 5.026, 5.39], [1.693, 1.112, 12.263], [2.716, 5.594, 5.804], [6.854, 4.629, 6.086], [5.634, 1.477, 6.453], [7.288, 1.22, 8.644], [2.498, 2.625, 15.565], [9.772, 1.103, 6.591], [8.714, 9.46, 11.391], [5.046, 8.304, 7.032], [3.22, 8.6, 8.762], [8.753, 2.912, 10.099], [7.827, 6.973, 9.796], [6.85, 6.189, 6.596], [1.698, 8.633, 9.38], [0.929, 5.877, 7.819], [10.278, 2.436, 5.793], [1.267, 10.045, 12.016], [7.044, 1.832, 7.148], [0.403, 0.439, 15.389], [3.277, 3.117, 21.527], [5.74, 1.394, 18.077], [2.028, 6.609, 23.113], [6.131, 4.864, 23.537], [1.968, 8.348, 19.784], [3.15, 10.03, 19.337], [0.881, 4.86, 23.54], [2.029, 3.111, 23.113], [1.93, 4.643, 19.356], [8.526, 3.111, 21.528], [5.935, 1.305, 15.93], [6.963, 6.305, 17.787], [9.94, 8.359, 22.009], [7.278, 3.112, 23.114], [5.909, 4.148, 15.095], [3.27, 3.069, 19.376], [0.884, 8.36, 23.534], [4.69, 8.363, 22.009], [5.805, 10.113, 21.724], [4.409, 4.939, 19.857], [9.537, 5.448, 13.784], [4.683, 10.14, 17.962], [0.883, 1.362, 23.536], [8.525, 6.614, 21.527], [7.036, 1.399, 19.655], [9.738, 7.224, 14.768], [8.296, 7.052, 16.337], [3.324, 4.865, 23.485], [8.091, 6.418, 19.505], [0.554, 6.608, 21.724], [3.01, 4.959, 14.526], [4.434, 8.276, 19.786], [6.727, 8.307, 16.16], [8.332, 10.21, 19.409], [9.523, 8.746, 16.866], [0.556, 3.112, 21.723], [3.275, 10.111, 21.526], [9.771, 8.675, 19.816], [9.941, 4.86, 22.01], [9.695, 4.806, 19.9], [0.48, 4.068, 14.105], [1.964, 0.821, 16.373], [2.274, 1.643, 18.395], [8.575, 1.365, 23.485], [2.027, 10.11, 23.11], [0.482, 8.342, 18.248], [4.364, 1.325, 19.893], [1.382, 4.763, 16.422], [9.941, 1.362, 22.01], [6.133, 1.362, 23.539], [7.277, 6.612, 23.112], [8.38, 3.033, 19.474], [3.325, 8.362, 23.484], [3.096, 6.592, 19.43], [3.325, 1.363, 23.478], [8.778, 4.883, 15.904], [8.572, 4.863, 23.482], [4.69, 4.863, 22.01], [7.158, 4.699, 19.783], [8.576, 8.362, 23.485], [8.525, 10.113, 21.528], [0.384, 4.951, 18.17], [5.804, 3.112, 21.725], [3.276, 6.612, 21.527], [6.134, 8.364, 23.536], [4.637, 3.097, 17.885], [0.552, 10.111, 21.724], [9.603, 1.32, 19.855], [4.693, 1.362, 22.008], [7.279, 10.112, 23.114], [5.804, 6.614, 21.722], [5.765, 4.761, 18.24], [7.268, 8.438, 19.33], [1.598, 6.704, 17.924], [4.637, 2.649, 15.048], [7.228, 3.248, 17.643], [7.648, 0.373, 17.472], [4.5, 8.356, 14.106], [2.402, 5.766, 11.691], [9.552, 6.527, 18.05], [6.506, 8.545, 14.047], [5.663, 8.197, 17.934], [7.512, 4.118, 11.091], [9.9, 9.331, 14.752], [3.831, 4.65, 12.436], [1.787, 9.782, 17.756], [7.928, 10.219, 14.788], [2.186, 9.216, 13.036], [2.912, 6.41, 16.042], [3.275, 10.492, 15.154]]}, "run_times": ["melt and quench of 2 cells with the learned potential PET-MAD, 64 runs (163 atoms): 2,043 to 5,865 s each on 4 vCPUs (AMD EPYC, Intel Xeon).", "r²SCAN relaxation, 128 runs (163 atoms): 87 to 713 s each on 16 vCPUs (AMD EPYC, Intel Xeon).", "HSE06 single point, 4 runs (163 atoms): 634 to 851 s each on 16 vCPUs (AMD EPYC, Intel Xeon)."]}